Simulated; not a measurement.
{"formula": "LiAgPdF6", "space_group": "P-31c", "property": "band gap", "method": {"name": "HSE06, without phonons or spin–orbit coupling, but for the values that name the coupling", "program": "dft", "known_error": "We have no test on such crystals, and in our tests on nine compounds of Pd, Pt or Ir without moments, none an oxide, fluoride or chloride, HSE06 missed the measured gap by 0.3 eV on average, either way."}, "notes": ["HSE06's band edges were sought on its k-mesh, at points where the ground state's bands lie at or near their edges, and where its own levels pointed to a narrower gap. So a place that symmetry doesn't fix is usually taken from those bands, and is only rough.", "Coordinates of k are in the reciprocal axes of the conventional cell."], "values": {"band_gap_eV": 2.17, "gap_type": "direct", "valence_top_at": "near k = (0.66, −0.31, 0.36)", "conduction_bottom_at": "near k = (0.66, −0.31, 0.36)", "least_direct_gap_eV": 2.17, "band_gap_with_spin_orbit_eV": 2.13}, "structure": {"cell": {"a": 5.16, "c": 10.209}, "sites": [["Li", "2c", "1/3", "2/3", 0.25], ["Ag", "2b", 0, 0, 0], ["Pd", "2d", "2/3", "1/3", 0.25], ["F", "12i", 0.0141, 0.3623, 0.6444]], "relaxed_in": "r²SCAN", "starting_structure": "a calculated one from the Alexandria database"}, "ground_state": {"method": "r²SCAN", "program": "dft", "energy_above_hull_meV_per_atom": 1, "band_gap_eV": 1.14, "magnetic_order": "none"}, "notes_on_the_results": {"notes": ["The valence bands are as high at M, to within 0.01 eV.", "The conduction bands are as low at a point near k = (0.46, −0.23, 0.35), to within 0.01 eV.", "The gap with spin–orbit coupling is HSE06's, less the 0.04 eV that the coupling takes from the gap in r²SCAN on this structure."]}, "run_times": {"this_property": ["HSE06 single point with band energies (18 atoms, 75 k-points, bands at 6 k-points): 47 s on 16 vCPUs (Intel Xeon).", "r²SCAN+SOC single point with band energies (18 atoms, 48 k-points, with a search for the band edges over many further k-points): 16 s on 16 vCPUs (Intel Xeon).", "Together these used 17 vCPU-minutes.", "Of these, the runs added for a study of the band edges with spin–orbit coupling (methods run: r²SCAN+SOC) used 4.3 vCPU-minutes.", "A calculation may also rest on runs that weren't added for it."]}}